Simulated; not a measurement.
{"formula": "PbB4O7", "space_group": "Pmn2_1", "property": "band gap", "method": {"name": "HSE06, without phonons or spin–orbit coupling, but for the values that name the coupling", "program": "dft", "known_error": "In our tests on 56 compounds of Tl, Pb or Bi, HSE06 without spin–orbit coupling missed the measured gap by 0.5 eV on average, and was usually too wide."}, "notes": ["The change that spin–orbit coupling makes to the gap is from HSE06 made self-consistent with it.", "In our tests on 16 gaps under 4 eV, HSE06 with the coupling was 0.2 eV narrower than measured on average, and it can be 1 eV narrower in an ionic crystal.", "Coordinates of k are in the reciprocal axes of the conventional cell."], "structure": {"cell": {"a": 10.858, "b": 4.46, "c": 4.249}, "sites": [["Pb", "2a", 0, 0.1962, 0], ["B", "4b", 0.1221, 0.6741, 0.4926], ["B", "4b", 0.2485, 0.8233, 0.9653], ["O", "2a", 0, 0.7641, 0.3852], ["O", "4b", 0.1367, 0.7304, 0.8245], ["O", "4b", 0.1446, 0.3609, 0.419], ["O", "4b", 0.2194, 0.872, 0.3197]], "relaxed_in": "r²SCAN", "starting_structure": "a measured one from the Crystallography Open Database"}, "values": {"band_gap_eV": 5.63, "gap_type": "indirect", "valence_top_at": "zone-boundary point k = (0, 0.5, 0)", "conduction_bottom_at": "Γ", "least_direct_gap_eV": 6.32, "least_direct_gap_at": "Γ", "band_gap_with_spin_orbit_eV": 5.06, "least_direct_gap_with_spin_orbit_eV": 5.64}, "ground_state": {"method": "r²SCAN", "program": "dft", "energy_above_hull_meV_per_atom": 0, "band_gap_eV": 4.8, "band_gap_with_spin_orbit_eV": 4.22, "magnetic_order": "none"}, "run_times": {"this_property": ["HSE06 single point with band energies, 2 runs (24 atoms): 19 s (18 k-points, bands at 1 k-point) and 31 s (36 k-points, bands at 5 k-points) on 16 vCPUs (AMD EPYC).", "HSE06+SOC single point with band energies (24 atoms, 18 k-points, bands at 1 k-point): 2.0 min on 16 vCPUs (AMD EPYC).", "Together these used 45 vCPU-minutes."]}}